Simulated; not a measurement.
{"formula": "Ba2Rh3O8", "space_group": "C2/m", "property": "refractive index and optical absorption", "method": {"name": "r²SCAN by independent particles, moved to HSE06's gap, without excitons, local fields, phonons or spin–orbit coupling", "program": "dft", "known_error": "We have no test on magnets, and in our tests on 54 other crystals with direct gaps over 1.2 eV, it missed the refractive index measured below the gap by 3% on average."}, "notes": ["The onsets share the error of HSE06's gap. In our one test on a magnet of a 4d or 5d metal HSE06's gap was about 2 eV wider than the measured one, and in 44 magnetic insulators of 3d metals it missed by 0.7 eV on average.", "The remaining notes are on the crystal's structure and ground state.", "r²SCAN can choose the wrong magnetic order, or give one to a crystal that really has none."], "caution": "Some of these results are doubtful; see the notes after them.", "values": {"refractive_index_at_long_wavelengths": 2.8, "electronic_permittivity": 7.84, "refractive_index_at_589_nm": 2.69, "refractive_index_at_589_nm_by_polarisation": {"at 29° from b": 2.69, "at 26° from a": 1.97, "at 22° from c": 3.56}, "birefringence_at_long_wavelengths": 0.778, "birefringence_at_589_nm": 1.592, "abbe_number": null, "onset_of_direct_absorption_at_1_per_μm_eV": 1.66, "onset_above_band_gap_eV": 0.09, "onset_of_direct_absorption_at_10_per_μm_eV": 1.67, "direct_absorption_at_589_nm_per_μm": 46, "efficiency_of_an_ideal_solar_cell_0.5_μm_thick_by_direct_absorption_percent": 27.7}, "structure": {"cell": {"a": 12.076, "b": 6.296, "c": 5.367, "beta": 109.91}, "sites": [["Ba", "4i", 0.2809, 0, 0.8238], ["Rh", "2a", 0, 0, 0], ["Rh", "4h", 0, 0.2542, 0.5], ["O", "4i", 0.0893, 0, 0.4026], ["O", "4i", 0.4019, 0, 0.52], ["O", "8j", 0.0894, 0.2164, 0.8808]], "relaxed_in": "r²SCAN", "starting_structure": "a calculated one from the Alexandria database"}, "ground_state": {"method": "r²SCAN", "program": "dft", "energy_above_hull_meV_per_atom": 40, "magnetic_order": "antiferromagnetic"}, "notes_on_the_results": {"notes": ["Every transition is moved up by 1.23 eV, which makes the least direct gap 1.66 eV, as in HSE06. The band gap in HSE06 is 1.56 eV, and without phonons nothing is absorbed between the two.", "The transition across r²SCAN's least direct gap is weak: its Kane energy 2|p|²/m is 0.05 eV, as a mean over polarisations. No transition at that point up to 3.0 eV higher has a mean Kane energy of 1 eV. But absorption is strong just above that gap, so the transition across the least direct gap doesn't describe the edge.", "The polarisations' onsets lie close together: their spread, from where one reaches 1 per μm to where all do, is 0.03 eV.", "Up to 9 eV, the mean ε₂, smoothed by 0.1 eV, has peaks of 12 at 2.0 eV, 4.0 at 4.0 eV and 6.4 at 6.9 eV.", "Light of 589 nm lies above the direct gap, so the index there is the real part of a complex one, which we haven't tested and which can change fast with the wavelength. The mean index doesn't rise from 656 nm to 486, where it is 3.56 and 1.86, so it has no Abbe number.", "Sunlight (AM1.5G) offers 26.8 mA/cm² above the band gap of 1.56 eV, of which a film 500 nm thick on a mirror, with no reflection at its front, absorbs 23.8 by direct transitions. With only the radiative loss of a perfect absorber with that gap, a film's efficiency would be 27.7%. That is as uncertain as the absorption near the edge.", "The shift exceeds the gap that it corrects, so the strength of the absorption near the edge is uncertain. Where that absorption is strong, the index is uncertain too, even at long wavelengths. In a magnet one shift for all transitions is crude, and those within an ion's own shell, which colour many such crystals, are missing. Its magnetic order, with its orbitals, has less symmetry than the given structure, and so adds to any difference between polarisations. Domains, or warmth, would average that part out.", "HSE06 can hold up moments and open a false gap in a compound of a 4d or 5d metal that is really a metal, as many ruthenates and molybdates are.", "The remaining notes are on the crystal's structure and ground state.", "In its magnetic order, a distortion strains the crystal by up to 1.9% and shifts atoms by up to 0.09 Å, which is averaged out in the structure that is given.", "Without a U, the gap in r²SCAN of a compound with moments on an open d shell can be several times too narrow.", "The ground state leaves out spin–orbit coupling, which is strong on Rh, and can change or remove the moments, and with them the order and any gap."]}, "run_times": {"this_property": ["HSE06 single point with band energies (26 atoms, 18 k-points, bands at 9 k-points, spin-polarised): 76 s on 16 vCPUs (AMD EPYC).", "r²SCAN single point with independent-particle optics (26 atoms, 120 k-points, 250 bands, k·p interpolation between the k-points, spin-polarised): 3.0 min on 16 vCPUs (AMD EPYC).", "r²SCAN single point with independent-particle optics (26 atoms, 120 k-points, 1 k-point for the optics, 81 empty bands, spin-polarised): 68 s on 16 vCPUs (AMD EPYC).", "Together these used 87 vCPU-minutes."]}}